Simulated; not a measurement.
{"title": "PF₃ breaking its P–F bond, on bare hexagonal La₂O₃(0001)", "sort": "an etchant's dissociation", "process": "chemical etching, by neutral molecules or atoms in a vacuum, with no ions, light or solvent", "equation": "the surface + PF₃(g) → F (on 3 La) + PF₂ (on 1 La and 1 O), with the surface's La58–O85 formed", "notation": "A star marks an atom that is bound to the rest of the solid, a dot a dangling bond, and (g) one molecule or atom in the gas.", "surface": "bare hexagonal La₂O₃(0001).", "molecules": ["PF₃, phosphorus trifluoride"], "series": [{"series": "A molecule breaks one of its bonds on a bare surface (the surface: bare hexagonal La₂O₃(0001))", "what_changes": "the etchant", "here": "PF₃"}, {"series": "A molecule breaks one of its bonds on a bare surface (the etchant: PF₃)", "what_changes": "the surface and its site", "here": "bare hexagonal La₂O₃(0001)"}], "method": {"slab": "The slab was cut from the bulk crystal, with 2 layers of five planes, of which the lowest is held. Its back is bare and relaxed. For this record DFT relaxed all but the 45 held atoms of the slab's 90 (La₃₆O₅₄), in a periodic cell of 11.79 by 11.79 Å at 120° (1.20 nm²) that is 27.5 Å high. The cell's sides and the held atoms' places were set beforehand, with our DFT code, another plane-wave PAW code.", "dft": "Plane-wave PAW DFT in VASP 6.6.1, with a cutoff of 500 eV, the Γ point alone, Gaussian smearing of 0.01 eV and a dipole correction. Each gas is one molecule in a box, at the same cutoff. The PAW datasets are VASP's F_GW_new, La_GW, O_GW_new and P_h, whose projectors are applied in real space on slabs. Structures were converged on r²SCAN+rVV10's own forces, to 0.03 eV/Å unless a doubt says otherwise, by our optimiser, in which a learned potential only chooses the next point. Each energy is then a single point from a fresh start, with its total moment held at a whole number. Where a closed shell on a slab had orbitals that polarise easily, or a narrow gap, a start with opposed moments was tried too, and a triplet if that won, if the gap was narrow or, in r²SCAN+rVV10, if one atom had filled and empty levels close together. A molecule with a small gap was tried at other total moments. Other methods began from r²SCAN+rVV10's moments, and on a slab kept an open shell's total. The lowest state is given, and that search can miss a lower one. The values in HSE06-D3(BJ), rev-vdW-DF2 and RPBE are such single points on r²SCAN+rVV10's structures, and not those methods' own minima or saddles. RPBE has no dispersion term, so can put a state that dispersion binds, as it does a large adsorbed molecule, far too high. Short launches in RPBE start each run, seed its spins, and print the charges of r²SCAN+rVV10's orbitals, which they then hold still. Their energies and forces, of which VASP can warn, aren't used. HSE06's exact exchange is on VASP's coarser grid (PRECFOCK = Fast), which by an estimate puts about 1% of such cases off by 0.02 to 0.05 eV, or over 10% of a small value.", "search": "Paths were searched with the potential PET-MAD (PET-MAD-S 1.6, learned from r²SCAN without spin), with D3(BJ) added. From 1 choice of reacting atoms it relaxed 112 poses with the bonds half made, tried to climb from 17 of them to saddles, and drove the bonds from 26 other starts, and found 7 paths, repeats included. 2 of the lowest paths were then tried in DFT. The record gives one that runs downhill from the gas if there is one, and otherwise the lowest, preferring those without side reactions. Each saddle has a negative curvature in DFT, and was followed down on both sides. A lower path, or another reaction altogether, may exist. Any barrier between the gas and the path's start wasn't searched for in DFT. Beside those counts, a second search from 40 new starts, with another learned potential, offered DFT one further path. The lowest product was sought from poses of the whole gas, and then by 198 relaxations in another learned potential, with the fragments set down at random sites or as in like cases' products. DFT relaxed 4 of the forms that those searches gave. The times that are listed leave out those searches' runs on the potentials.", "zero_point_terms": "They are harmonic, from the vibrations of 13 atoms at and around the reacting bonds, with all the others held. DFT's are from central differences of 0.03 Å, which soften the turning of an X–H, so that a free H₂'s or HF's reads up to about 200i cm⁻¹. "}, "known_errors": ["This sort of step hasn't been checked against measurements. Where 17 saddles from the same search were set against experiments, mostly for small molecules on silicon and metals, r²SCAN+rVV10's energy from the gas was off by 0.38 eV on average (70% of their mean size), and too low in 16. These checks, and any counts of repeated searches, are from calculations in our DFT code, another code. The quickest 26 of 28 steps that were searched afresh in both codes had the same sort of outcome, though in one a search found only a part of the path. Their r²SCAN+rVV10 barriers and other energies differed by a mean 0.018 eV (under 2%), and by at most 0.05 eV but for two reaction energies (0.13 and 0.28 eV), whose searches probably found different products. The other 2 weren't compared.", "In a random 44 steps with a whole barrier, a harder search from another seed moved that by a mean 0.04 eV (3%), and lowered no highest saddle by over 0.05 eV, but in two it found only a barrier 0.3 or 0.5 eV (5 or 48%) higher. Of eight with a partial or stray path, it lowered one by 1.05 eV (75% of those barriers' mean). Of 11 with no barrier, it gave a saddle in one. ", "Energies are electronic ones, extrapolated to no smearing, with no zero-point, thermal or entropy terms and no spin–orbit coupling. They hold for this slab and coverage, and the slab's size wasn't varied for this case.", "The usual search tries only some starts, at nearby pairs of sites, so for a dissociation it can miss a much easier route, such as an attack from another side or by a farther atom."], "doubts": ["Some of these results are doubtful; see the notes after them."], "reacting_bonds": {"mechanism_searched": "One P–F bond parts. The halves were drawn towards open atoms of the surface, but are free to end anywhere, or to part further.", "site_and_mechanism": "with F drawn to La and P to O", "bonds_to_break": ["F92–P91"], "pairs_that_the_search_drew_together": ["La73–F92", "O82–P91"]}, "outcome": "Two saddles were found on the path. The lowest product found with no other bond of the gas parted, no halogen in an anion's site and no new bond between anions is F (on 3 La) + PF₂ (on 2 La and 1 O). DFT also met a lower product, in which F92 has taken O82's site, for a reaction energy of -2.38 eV in r²SCAN+rVV10.", "values": [{"quantity": "barrier, for a later part of the step", "definition": "The energy of saddle 1 less that of the path's start. It's the path's largest rise from a minimum to a later saddle.", "eV": {"r²SCAN+rVV10": 0.15, "HSE06-D3(BJ)": 0.15, "rev-vdW-DF2": 0.14, "RPBE": 0.17}, "agreement": "The slab's 3 methods with dispersion span 0.01 eV, or 7% of r²SCAN+rVV10's value.", "zero_point_term_to_add_eV": {"r²SCAN+rVV10": 0.0}}, {"quantity": "saddle's energy from the gas, for a later part of the step", "definition": "The energy of saddle 1 less that of the reactants apart. It's negative where the saddle lies below the gas's level.", "eV": {"r²SCAN+rVV10": -0.68, "HSE06-D3(BJ)": -0.8, "rev-vdW-DF2": -0.49, "RPBE": 0.31}, "agreement": "The slab's 3 methods with dispersion agree on the sign, and span 0.31 eV, or 46% of r²SCAN+rVV10's value. RPBE, without dispersion, has the opposite sign to r²SCAN+rVV10.", "zero_point_term_to_add_eV": {"r²SCAN+rVV10": 0.04}}, {"quantity": "reverse barrier, for a part of the step", "definition": "The energy of saddle 1 less that of the path's end. It's the largest such rise on the way back from the path's end.", "eV": {"r²SCAN+rVV10": 1.33, "HSE06-D3(BJ)": 1.26, "rev-vdW-DF2": 1.23, "RPBE": 1.25}, "agreement": "The slab's 3 methods with dispersion span 0.10 eV, or 8% of r²SCAN+rVV10's value.", "zero_point_term_to_add_eV": {"r²SCAN+rVV10": 0.0}}, {"quantity": "largest rise", "definition": "Each method's own largest rise from one state to a later one, between the reactants and the products, among the states that it calculated. In r²SCAN+rVV10 it's from the path's start to saddle 1.", "eV": {"r²SCAN+rVV10": 0.15, "HSE06-D3(BJ)": 0.15, "rev-vdW-DF2": 0.14, "RPBE": 0.31}, "agreement": "The slab's 3 methods with dispersion span 0.01 eV, or 7% of r²SCAN+rVV10's value.", "zero_point_term_to_add_eV": {"r²SCAN+rVV10": 0.0}}, {"quantity": "reaction energy", "definition": "The energy of the path's end less that of the reactants apart. It's negative where the step releases energy. The product is the minimum in which this path ends, and may not be the lowest.", "eV": {"r²SCAN+rVV10": -2.01, "HSE06-D3(BJ)": -2.06, "rev-vdW-DF2": -1.72, "RPBE": -0.94}, "agreement": "The slab's 3 methods with dispersion agree on the sign, and span 0.34 eV, or 17% of r²SCAN+rVV10's value. RPBE, without dispersion, has the same sign as r²SCAN+rVV10.", "zero_point_term_to_add_eV": {"r²SCAN+rVV10": 0.04}}, {"quantity": "reaction energy to the lowest product found", "definition": "The energy of the same bond's splitting, to the lowest product of a separate search over sites and conformers, which a learned potential proposed and DFT relaxed. No path to that product was calculated. This case's series take this value. In it P91 is bonded to O82, F94 and F93; F92 is bonded to La73, La75 and La76. The lowest product also has La57–O84 formed, which its energy includes.", "eV": {"r²SCAN+rVV10": -2.11, "HSE06-D3(BJ)": -2.21, "rev-vdW-DF2": -1.84, "RPBE": -1.09}, "agreement": "The slab's 3 methods with dispersion agree on the sign, and span 0.37 eV, or 18% of r²SCAN+rVV10's value. RPBE, without dispersion, has the same sign as r²SCAN+rVV10."}], "notes": ["In the potential, 3 of the 7 paths that were found reached the product with no saddle."], "states": {"about": "All of these are r²SCAN+rVV10's, unless a key names another method. An atom's number is its place in the cell, and a bonded neighbour is any atom within about 1.3 times the sum of the covalent radii, which at a saddle can be a mere contact. Energies count from the surface before the step, with any arriving gas far away. An imaginary wavenumber is from DFT's curvature along a direction that the optimiser's model gave, so its size is roughly a lower limit. A slab's gap and edges are those of the whole thin slab at its k-points, surface states and underside included, so they aren't the material's own. Where a molecule has no bound empty level, its LUMO is a state of its box. The dipole is the whole cell's, and is positive where its positive end is on top. Bader's charges are from VASP's smooth valence density, in basins that critic2 found, and in tests lay up to 0.23 e from those of our DFT code (about 6% of Si's, and 10% of H's). ", "in_order": [{"state": "the surface before the step", "is": "a minimum", "bonded_neighbours_Å": {"La73": "O84 2.35, O82 2.35, O85 2.35, O64 2.72, O68 2.72, O67 2.72", "O82": "La73 2.35, La79 2.35, La74 2.35"}, "bader_charges_e": {"La73": 2.08, "O82": -1.37}, "gap_eV": {"r²SCAN+rVV10": 4.46, "HSE06-D3(BJ)": 5.38}, "band_edges_from_the_vacuum_eV": {"r²SCAN+rVV10": {"highest_filled": -5.8, "lowest_empty": -1.34}, "HSE06-D3(BJ)": {"highest_filled": -6.45, "lowest_empty": -1.07}}, "dipole_e_Å": 0.01}, {"state": "the arriving gas", "is": "a molecule of PF₃", "lengths_Å": {"F92–P91": 1.57}, "bonded_neighbours_Å": {"P91": "F92 1.57, F93 1.57, F94 1.57", "F92": "P91 1.57"}, "bader_charges_e": {"P91": 2.4, "F92": -0.8}, "homo_lumo_gap_eV": {"r²SCAN+rVV10": 7.1, "HSE06-D3(BJ)": 8.04}}, {"state": "the adsorbed complex", "is": "a minimum off the path, the lowest that was found with the gas whole, which may lie at another site", "energy_eV": -0.44, "lengths_Å": {"F92–P91": 1.58, "F92–La73": 3.05, "F93–La77": 3.07}, "other_bonds_since_the_reactants": "La74–P91 and La77–F93 formed"}, {"state": "the path's start", "is": "a minimum", "energy_eV": -0.83, "lengths_Å": {"F92–P91": 1.65, "La73–F92": 2.69, "O82–P91": 1.83}, "bonded_neighbours_Å": {"La73": "O84 2.31, O85 2.32, O82 2.45, O67 2.62, O64 2.75, O68 2.77, F92 2.69", "O82": "P91 1.83, La79 2.45, La73 2.45, La74 2.46", "P91": "F93 1.64, F94 1.65, F92 1.65, O82 1.83, La74 3.12", "F92": "P91 1.65, La73 2.69"}, "bader_charges_e": {"La73": 2.11, "O82": -1.42, "P91": 2.32, "F92": -0.82, "sum over the atoms from the gas": -0.12}, "gap_eV": {"r²SCAN+rVV10": 3.88, "HSE06-D3(BJ)": 4.82}, "dipole_e_Å": -0.67, "other_bonds_since_the_reactants": "La74–P91 and La79–F94 formed"}, {"state": "saddle 1", "is": "a saddle", "energy_eV": -0.68, "lengths_Å": {"F92–P91": 1.73, "La73–F92": 2.57, "O82–P91": 1.72}, "bonded_neighbours_Å": {"La73": "O85 2.31, O84 2.32, O82 2.46, O67 2.65, O68 2.73, O64 2.75, F92 2.57", "O82": "P91 1.72, La73 2.46, La79 2.46, La74 2.54", "P91": "F93 1.63, F94 1.73, F92 1.73, O82 1.72, La74 3.14", "F92": "P91 1.73, La73 2.57"}, "bader_charges_e": {"La73": 2.12, "O82": -1.46, "P91": 2.3, "F92": -0.81, "sum over the atoms from the gas": -0.12}, "gap_eV": {"r²SCAN+rVV10": 4.03, "HSE06-D3(BJ)": 4.94}, "dipole_e_Å": -0.71, "other_bonds_since_the_reactants": "La74–P91 and La79–F94 formed"}, {"state": "intermediate 1", "is": "a minimum", "energy_eV": -1.59, "lengths_Å": {"F92–P91": 1.87, "La73–F92": 2.45, "O82–P91": 1.6}, "bonded_neighbours_Å": {"La73": "O85 2.31, O84 2.32, O82 2.64, O64 2.67, O67 2.70, O68 2.73, F92 2.45, F93 3.06", "O82": "P91 1.60, La74 2.50, La79 2.64, La73 2.64", "P91": "O82 1.60, F93 1.66, F94 1.86, F92 1.87", "F92": "P91 1.87, La73 2.45"}, "bader_charges_e": {"La73": 2.13, "O82": -1.51, "P91": 2.27, "F92": -0.8, "sum over the atoms from the gas": -0.15}, "gap_eV": {"r²SCAN+rVV10": 4.31, "HSE06-D3(BJ)": 5.27}, "dipole_e_Å": -0.53, "other_bonds_since_the_reactants": "La73–F93, La79–F93 and La79–F94 formed"}, {"state": "saddle 2", "is": "a saddle", "energy_eV": -1.59, "lengths_Å": {"F92–P91": 2.01, "La73–F92": 2.36, "O82–P91": 1.59}, "bonded_neighbours_Å": {"La73": "O85 2.32, O84 2.32, O82 2.66, O64 2.66, O68 2.76, O67 2.79, F92 2.36, F93 2.99", "O82": "P91 1.59, La74 2.50, La79 2.62, La73 2.66", "P91": "O82 1.59, F93 1.66, F94 1.77, F92 2.01", "F92": "P91 2.01, La73 2.36"}, "bader_charges_e": {"La73": 2.13, "O82": -1.51, "P91": 2.27, "F92": -0.78, "sum over the atoms from the gas": -0.14}, "gap_eV": {"r²SCAN+rVV10": 4.35, "HSE06-D3(BJ)": 5.3}, "dipole_e_Å": -0.51, "other_bonds_since_the_reactants": "La73–F93 and La79–F94 formed"}, {"state": "the path's end", "is": "a minimum", "energy_eV": -2.01, "lengths_Å": {"F92–P91": 2.92, "La73–F92": 2.48, "O82–P91": 1.56}, "bonded_neighbours_Å": {"La73": "O84 2.33, O85 2.33, O64 2.45, O82 2.87, O68 2.89, O67 2.94, F92 2.48, F93 2.78", "O82": "P91 1.56, La79 2.50, La74 2.61, La73 2.87", "P91": "O82 1.56, F94 1.62, F93 1.64", "F92": "La73 2.48, La77 2.53, La74 2.73"}, "bader_charges_e": {"La73": 2.13, "O82": -1.51, "P91": 2.32, "F92": -0.82, "sum over the atoms from the gas": -0.15}, "gap_eV": {"r²SCAN+rVV10": 4.29, "HSE06-D3(BJ)": 5.25}, "dipole_e_Å": -0.22, "other_bonds_since_the_reactants": "La58–O85, La73–F93, La74–F92 and La77–F92 formed, and La73–O82 parted"}]}, "structures": {"about": "Positions in Å of the reacting groups and the atoms that hold them, with the vacuum along +z. The minima and saddles are r²SCAN+rVV10's. The slab is periodic in its plane, so two bonded atoms may be printed a cell apart.", "the path's start": "O64 0.00 0.01 14.17; O67 3.90 0.00 14.18; O68 1.94 3.39 14.16; La73 2.04 1.08 15.67; La74 0.00 4.64 15.66; La77 3.93 4.54 15.67; La79 -2.05 1.08 15.67; O82 0.00 2.26 16.31; O84 1.97 -1.16 16.24; O85 3.95 2.26 16.22; P91 0.00 2.68 18.09; F92 1.27 1.63 18.18; F93 0.00 2.72 19.72; F94 -1.27 1.63 18.19", "saddle 1": "O64 -0.01 0.05 14.18; O67 3.92 -0.02 14.17; O68 1.88 3.38 14.19; La73 2.05 1.09 15.67; La74 0.00 4.64 15.67; La77 3.94 4.55 15.67; La79 -2.06 1.09 15.68; O82 0.00 2.21 16.43; O84 1.97 -1.16 16.23; O85 3.98 2.28 16.15; P91 0.00 2.64 18.09; F92 1.54 1.85 18.08; F93 0.00 2.17 19.65; F94 -1.54 1.86 18.08", "saddle 2": "O64 -0.04 0.18 14.28; O67 3.98 -0.09 14.10; O68 1.73 3.41 14.22; La73 2.02 1.10 15.70; La74 0.00 4.63 15.63; La77 3.93 4.62 15.66; La79 -2.08 1.08 15.69; O82 -0.07 2.39 16.74; O84 2.00 -1.19 16.08; O85 3.99 2.30 15.85; P91 -0.04 1.80 18.22; F92 1.96 1.71 17.98; F93 0.08 0.20 17.80; F94 -1.79 1.55 18.17", "the path's end": "O64 0.10 0.35 14.36; O67 3.92 -0.26 14.08; O68 1.65 3.55 14.20; La73 1.95 1.14 15.76; La74 0.08 4.63 15.78; La77 3.80 4.58 15.79; La79 -2.10 1.09 15.57; O82 -0.39 2.33 16.91; O84 1.97 -1.13 16.28; O85 3.99 2.23 15.48; P91 -0.22 2.05 18.43; F92 2.06 3.25 17.06; F93 0.97 0.94 18.35; F94 -1.39 0.95 18.61"}, "notes_on_the_results": {"doubts": ["One of the potential's lowest adsorbed complexes reacted as DFT relaxed it, by this step or another, so there may be a way with no barrier.", "The path starts from an adduct, with O82–P91 formed already. No saddle was located for that, and any adsorption energy may be an adduct's."]}, "run_times": ["search for the step's paths with the learned potential PET-MAD and D3(BJ) (94 atoms): 5,607 s on 16 vCPUs (AMD EPYC).", "starts for a second search with the learned potential PET-MAD and D3(BJ) (94 atoms): 466 s on 8 vCPUs (Intel Xeon).", "searches for saddles and their ends with a learned potential, and not DFT (94 atoms): 100 s on one shared H100.", "single points on a second search's paths with the learned potential PET-MAD and D3(BJ) (94 atoms): 84 s on 4 vCPUs (AMD EPYC).", "r²SCAN+rVV10 relaxation in VASP, with the learned potential PET-MAD choosing the steps, 8 runs (90 to 94 atoms): 772 to 4,615 s each on 32 vCPUs (AMD EPYC, Intel Xeon).", "r²SCAN+rVV10 single point in VASP, after a rough start in RPBE, 12 runs (90 to 94 atoms): 445 to 1,428 s each on 32 vCPUs (AMD EPYC, Intel Xeon).", "r²SCAN+rVV10 relaxation of a molecule in VASP, with the learned potential PET-MAD choosing the steps (4 atoms): 199 s on 8 vCPUs (Intel Xeon).", "r²SCAN+rVV10 single point of a molecule in VASP, after a rough start in RPBE (4 atoms): 167 s on 8 vCPUs (AMD EPYC).", "r²SCAN+rVV10 search for saddles and their ends in VASP, with the learned potential PET-MAD choosing the steps (94 atoms): 88,496 s on 32 vCPUs (Intel Xeon).", "rev-vdW-DF2 single point in VASP, after a rough start in RPBE, 7 runs (90 to 94 atoms): 650 to 1,061 s each on 16 vCPUs (AMD EPYC, Intel Xeon).", "RPBE single point in VASP, after a rough start in RPBE, 7 runs (90 to 94 atoms): 598 to 980 s each on 16 vCPUs (AMD EPYC, Intel Xeon).", "HSE06-D3(BJ) single point in VASP, after a rough start in RPBE, 7 runs (90 to 94 atoms): 879 to 1,720 s each on 32 vCPUs (AMD EPYC, Intel Xeon).", "rev-vdW-DF2 single point of a molecule in VASP, after a rough start in RPBE (4 atoms): 34 s on 8 vCPUs (AMD EPYC).", "RPBE single point of a molecule in VASP, after a rough start in RPBE (4 atoms): 20 s on 8 vCPUs (AMD EPYC).", "HSE06-D3(BJ) single point of a molecule in VASP, after a rough start in RPBE (4 atoms): 28 s on 8 vCPUs (AMD EPYC).", "r²SCAN+rVV10 force constants by finite differences in VASP, 6 runs (90 to 94 atoms): 11,502 to 17,231 s each on 32 vCPUs (AMD EPYC, Intel Xeon).", "r²SCAN+rVV10 force constants by finite differences in VASP (4 atoms): 601 s on 8 vCPUs (AMD EPYC)."]}